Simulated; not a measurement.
{"formula": "Ba3Zr2O7", "space_group": "I4/mmm", "property": "point defect", "of": {"defect": "Ba vacancy", "site": ["Ba", "4e", 0, 0, 0.186]}, "method": {"name": "r²SCAN supercell at one k-point, searched from several starting structures in PBEsol, corrected for its size, and set against HSE06's band edges", "program": "VASP 6.6.1, with our DFT code for the band edges and the permittivity, and pydefect 0.10.1 for the correction", "known_error": "This sort of defect wasn't checked systematically, but donors' levels deeper than 0.1 eV were 0.4 eV from measured ones on average, and anion vacancies' 0.6 eV, and localised holes were up to 0.8 eV too deep; formation energies were 0.5 eV off for Schottky and Frenkel pairs, nearly all in halides, and a like calculation of neutral oxygen vacancies was 0.8 eV off."}, "notes": ["The remaining notes are on the crystal's structure and ground state.", "The gap in r²SCAN is typically 20 to 30% too narrow, by our tests."], "caution": "Some of these results are doubtful; see the notes after them.", "values": {"host_band_gap_eV": 4.68, "stable_charges": null, "transition_levels": [{"charges": "+3/+2", "above_valence_band_eV": null, "below_conduction_band_eV": null}, {"charges": "+2/-1", "above_valence_band_eV": null, "below_conduction_band_eV": null}, {"charges": "-1/-2", "above_valence_band_eV": 1.04, "below_conduction_band_eV": 3.65, "kind": "hole localised at the defect"}], "formation_energy_with_fermi_level_at_valence_band_top_eV": {"+3": 2.28, "+2": null, "0": 4.45, "-1": 4.61, "-2": 5.64}, "formation_energy_with_fermi_level_in_mid_gap_eV": 0.96, "growth_for_these_energies": {"favours_the_defect": "most", "chemical_potentials_from_elements_at_0_K_eV": {"Ba": -4.6}, "in_equilibrium_with": ["O₂ gas at 1000 K and 1 bar", "solid Ba₄Zr₃O₁₀ from Alexandria"]}, "opposite_growth": {"chemical_potentials_from_elements_at_0_K_eV": {"Ba": 0.0}, "in_equilibrium_with": ["elemental Ba"], "adds_to_formation_energy_eV": 4.6}, "unpaired_electrons": {"+3": 1, "+2": 0, "-1": 1, "-2": 0}, "capture_of_a_carrier": {"charge_before": -1, "captures": "electron", "zero_phonon_line_eV": 3.65, "relaxation_energy_eV": 1.31, "mean_phonon_energy_meV": 46, "huang_rhys_factor": 28.2, "classical_barrier_to_nonradiative_capture_eV": 1.04, "emission_peak_if_radiative_eV": 2.34, "emission_width_at_300_K_eV": 0.69}}, "structure": {"cell": {"a": 4.204, "c": 21.853}, "sites": [["Ba", "2a", 0, 0, 0], ["Ba", "4e", 0, 0, 0.186], ["Zr", "4e", 0, 0, 0.4027], ["O", "2b", 0, 0, 0.5], ["O", "4e", 0, 0, 0.307], ["O", "8g", 0, 0.5, 0.0962]], "relaxed_in": "r²SCAN", "starting_structure": "a calculated one from the Materials Project"}, "ground_state": {"method": "r²SCAN", "program": "our DFT code", "energy_above_hull_meV_per_atom": 0, "magnetic_order": "none"}, "notes_on_the_results": {"notes": ["Charges from +4 to −2 were calculated, in a supercell of 108 atoms whose images lie 12.6 Å apart. There, at one mean-value k-point, away from Γ, VASP relaxed 35 defect structures with PBEsol, and then, with r²SCAN, the best at each charge that the defect held. A relaxation stops, often at its first step in the second functional, once it is predicted to gain under 4 meV more in the first or 8 meV in the second, and that gain is counted. One that runs out of steps may have up to 50 meV left. The size correction (after Kumagai and Oba) uses a static permittivity of 24 to 45 by axis. Of two sites it is on the one that is lowest at a charge of −2, by 0.55 eV in PBEsol. Its other charges were started only there, and on another site its levels may differ.", "Aligned by the mean electrostatic potential, HSE06's valence-band top lies 0.72 eV below r²SCAN's, and its conduction-band bottom 0.28 eV above r²SCAN's, whose gap is 3.69 eV with the supercell's settings. Unless it is said below, a deep level stays put while those edges move, so its depth changes by that edge's shift.", "At the level (−1/−2) the hole is localised on a single O (one with 4 Ba and 1 Zr neighbours). Its energy is taken from the orbital that it empties, in the distorted cell with that orbital filled, since r²SCAN would spread it out, and moves with the valence-band top from r²SCAN to HSE06.", "At a charge of −2, its 9 nearest O (at first 2.64 to 2.98 Å away) move about 0.15 Å outwards. At a charge of +3, with one unpaired electron and 92% of the atoms' spin on two O, one O atom nearby moves 2.7 Å, and then has 1 O at 1.36 Å, and 4 atoms have between them formed 2 O–O bonds of 1.36 to 1.50 Å. At a charge of −1 the defect has the localised hole. 75% of its orbital is on one O, with 13% on another O nearby. The first O's bond to Zr, of 2.02 Å, lengthens by 0.20 Å, and its 4 bonds to Ba, of 2.88 Å, change by between −0.07 and +0.29 Å. The O moves 0.27 Å relative to those neighbours.", "At a charge of 0 it or the atoms near it can rearrange, but the best such structure that was found misses being stable by 0.42 eV where it comes nearest: one O atom nearby moves 1.3 Å towards the site, and then has 1 O at 1.52 Å.", "At a charge of −1 the defect can capture an electron from the conduction-band bottom, which frees 3.65 eV. The atoms then move, by 3.7 amu^½ Å in mass-weighted distance, and give 1.31 eV to phonons, so the emission peaks at 2.34 eV. Of that relaxation, 0.32 eV is the correction for the cell's size, mostly for the ions' polarisation beyond it. The motion and its forces are only those within the cell. By the forces that set off that motion, the phonons' mean energy is 46 meV, and so the Huang–Rhys factor is 28. That makes the band 0.58 eV wide at half its height in the cold, and 0.69 eV at 300 K. The two states' parabolas cross 1.0 eV up, which is the classical barrier to capture without light. Any error in HSE06's gap passes into these energies. Stiff modes rule the phonons' mean energy, so the Huang–Rhys factor is a lower bound. In our tests in GaN, this method's emission peaks were 0.15 to 0.9 eV too low.", "At a charge of +4 at least one starting structure didn't settle, or rearranged the whole cell, and is left out. At a charge of 0 or above, the vacancy's holes can bond the anions around it in many ways. So further starting structures brought those anions together, or moved one towards the empty site. The most promising new structures, if any, were also relaxed in r²SCAN, and count where it finds them clearly lower. A still lower one isn't ruled out.", "These further numbers aren't settled. A state at a charge of +1 isn't counted, since this method can't put a further, loosely held hole on the same footing as the trapped first one. If it is counted, then by r²SCAN's own states, at +4, +3, +2, +1, 0 and −2, without the trapped one, (+3/−2) lies 0.67 eV above the valence-band top, and the metastable (+2/+1) lies 1.06 eV above the valence-band top. A carrier in a wide orbital is counted from its band edge there, and moves with it from r²SCAN to HSE06. The energy of so spread a hole depends on the cell. At its one k-point, the perfect crystal's highest filled level lies 0.08 eV below the valence-band top.", "The closed shell at a charge of +2 came out unstable beside a stable open one, from whose structure it wasn't started. So a lower form or spin of it may have been missed, and its energy and levels aren't settled. By this method a hole also traps itself in the perfect crystal, by 0.53 eV, so no more than the rest of its depth binds it to the defect. A charge of +1 may be stable too, since there is only a bound on its energy.", "These numbers aren't settled, and are only for information. The charges that came out stable are +3, −1 and −2. With the Fermi level at the valence-band top, the formation energy came out at 3.61 eV at a charge of +2. Counted from the valence-band top, the runs put the level (+3/−1) at 0.58 eV.", "O₂ is taken as no richer than at 1000 K and 1 bar, and all else is at 0 K. With the Fermi level less than 1.86 eV below the conduction-band bottom its energy is below zero, so it would form until it had pushed the Fermi level back.", "Its structure at a charge of +2 isn't described here, and may differ by bonds that are broken or made. Only the nearest neighbours are listed, so longer bonds may be left out. HSE06 often makes so wide a gap too narrow, by a few tenths of an eV or, in the widest, by over 2 eV, so levels may lie further from one edge or both than is given, and one just inside the true gap may be missed. The edges' error also passes into the formation energies of charged states, and of those with a shallow or localised carrier."]}, "run_times": {"this_property": ["Our DFT code, r²SCAN single point (12 atoms, 64 k-points): 7 s on 4 vCPUs (Intel Xeon 6975P-C).", "Our DFT code, HSE06 single point with band energies (12 atoms, 25 k-points, bands at 5 k-points): 49 s on 16 vCPUs (AMD EPYC).", "Our DFT code, r²SCAN single point with band energies (12 atoms, 147 k-points, bands at 4 k-points): 11 s on 4 vCPUs (AMD EPYC).", "Our DFT code, r²SCAN DFPT Γ-point phonons, permittivity and Born charges with their ground state (12 atoms, 64 k-points, further k-points of its own for the field's response): 58 s on 4 vCPUs (AMD EPYC).", "pydefect, finite-size charge corrections, 40 runs: 2 to 9 s each on 4 vCPUs, summing to 2.0 min.", "Its runs, timed or not, include those on the perfect crystal, and any on an element, but not those behind its hull of competing phases."]}}